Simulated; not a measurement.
{"formula": "Ti2FeIr2AuAl2", "space_group": "P-4m2", "property": "Mössbauer parameters", "of": {"nucleus": "197Au"}, "method": {"name": "r²SCAN", "program": "dft", "known_error": "Those of linear gold(I) were 11 to 38% too small, and those of square-planar gold(III) up to 1.9 mm/s off, most of all where the measured one is near zero. These runs use the DFT code's usual PAW data, as the ground state did."}, "notes": ["The hyperfine field rests on the calculated magnetic order, leaves out its orbital and dipolar parts, which can be as large, and isn't given as a value. It has hardly been tested at this nucleus, and may be several times off.", "Spin–orbit coupling is left out, which can move the gradients at and beside Ir and Au. In our tests it moved some heavy elements' by next to nothing, and Bi's in Bi₂Se₃ by over half.", "The gradients are those of the magnetic state, whose order, uneven filling of the orbitals or slight distortion can give a site a gradient or an asymmetry that the structure's symmetry forbids.", "The line was fitted to shifts from −1.47 to +2.45 mm/s, so one outside that range may be further off.", "The remaining notes are on the crystal's structure and ground state.", "r²SCAN puts the magnetic metals Cr, Fe and Co too low in energy beside many of their compounds, so one that has been made can seem unstable, most of all where that element is among its competing phases.", "r²SCAN can give a metal moments that are too large, or that the real one lacks, and can choose the wrong order."], "values": {"sites": {"Au": {"isomer_shift_mm_per_s": null, "quadrupole_splitting_mm_per_s": 0.57, "Vzz_1e21_V_per_m2": 5.41, "asymmetry": 0, "Vzz_axis": "along c", "contact_hyperfine_field_T": null}}}, "structure": {"cell": {"a": 4.272, "c": 6.323}, "sites": [["Ti", "2g", 0, 0.5, 0.2325], ["Fe", "1a", 0, 0, 0], ["Ir", "1b", 0.5, 0.5, 0], ["Ir", "1d", 0, 0, 0.5], ["Au", "1c", 0.5, 0.5, 0.5], ["Al", "2g", 0, 0.5, 0.76]], "relaxed_in": "r²SCAN", "starting_structure": "a calculated one from the Open Quantum Materials Database"}, "ground_state": {"method": "r²SCAN", "program": "dft", "energy_above_hull_meV_per_atom": 75, "magnetic_order": "antiferromagnetic"}, "notes_on_the_results": {"notes": ["The parameters are for atoms at rest. Velocities are for the γ ray of 77.3 keV. The splitting has the sign of eQVzz, for the ground level's tabulated quadrupole moment Q of +547 mb (Stone, IAEA, INDC(NDS)-0833, 2021).", "At Au the isomer shift comes out as +2.88 mm/s.", "At Au, a coarser mesh of k-points changes the quadrupole splitting by 0.03 mm/s.", "At Au the calculation gives a contact hyperfine field of zero.", "By Löwdin's projections in the DFT code, Au's d orbitals hold 9.56 electrons, and dxy + dx²−y² − (dxz + dyz)/2 − dz² is −0.01, with z along the axis of Vzz. These counts move charge from anions to cations, so they compare only between sites with like neighbours, and to about 0.03 electron. A positive imbalance makes Vzz more positive, but uneven p orbitals, which aren't counted, often outweigh it.", "The isomer shift is against a source in Pt, from the density at the nucleus by a straight line that is fitted to the measured shifts of 12 sites. It misses those by nearly a fifth of their range, so the shift isn't given as a value."]}, "run_times": {"this_property": ["r²SCAN single point with electric field gradients (16 atoms, 810 k-points, spin-polarised): 3.6 min on 16 vCPUs (Intel Xeon).", "r²SCAN single point with electric field gradients on a coarser k-mesh as a check (16 atoms, 360 k-points, spin-polarised): 4.6 min on 4 vCPUs (Intel Xeon).", "r²SCAN single point (16 atoms, 360 k-points, spin-polarised): 49 s on 16 vCPUs (AMD EPYC).", "Together these used 89 vCPU-minutes."]}}